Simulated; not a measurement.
{"formula": "Y7Au2Te2", "space_group": "Imm2", "property": "electric field gradients and quadrupole couplings", "method": {"name": "r²SCAN", "program": "dft", "known_error": "These runs use the DFT code's usual PAW data, as the ground state did."}, "notes": ["The gradients are for atoms at rest. Vzz is the tensor's principal value of largest size. A coupling is the size of eQVzz/h, for the isotope's tabulated quadrupole moment Q (Stone, IAEA, INDC(NDS)-0833, 2021). A site's number counts its element's sites in the structure's order.", "Spin–orbit coupling is left out, which can move the gradients at and beside Au and Te. In our tests it moved some heavy elements' by next to nothing, and Bi's in Bi₂Se₃ by over half.", "The gradients are those of the magnetic state, whose order, uneven filling of the orbitals or slight distortion can give a site a gradient or an asymmetry that the structure's symmetry forbids. Where it makes a site's atoms differ, the largest is given. An NQR line leaves out the hyperfine field of that order, which would split it."], "caution": "The crystal's structure or ground state is in some doubt; see the notes after the results.", "values": {"sites": {"Y1": {"Vzz_1e21_V_per_m2": 5.52, "asymmetry": 0.08}, "Y2": {"Vzz_1e21_V_per_m2": -3.73, "asymmetry": 0.54}, "Y3": {"Vzz_1e21_V_per_m2": 6.18, "asymmetry": 0.1}, "Y4": {"Vzz_1e21_V_per_m2": 2.06, "asymmetry": 0.68}, "Au": {"Vzz_1e21_V_per_m2": 17.3, "asymmetry": 0.43, "Vzz_axis": "along a", "isotope": "197Au", "quadrupole_coupling_size_MHz": 228, "highest_NQR_line_MHz": 117}, "Te1": {"Vzz_1e21_V_per_m2": -8.39, "asymmetry": 0.33}, "Te2": {"Vzz_1e21_V_per_m2": -1.88, "asymmetry": 0.3}}}, "structure": {"cell": {"a": 4.055, "b": 15.597, "c": 9.822}, "sites": [["Y", "2a", 0, 0, 0], ["Y", "4d", 0, 0.1252, 0.4125], ["Y", "4d", 0, 0.3153, 0.6195], ["Y", "4d", 0, 0.3588, 0.2611], ["Au", "4d", 0, 0.2383, 0.9223], ["Te", "2a", 0, 0, 0.6627], ["Te", "2b", 0, 0.5, 0.7568]], "relaxed_in": "r²SCAN", "starting_structure": "a calculated one from the Materials Cloud three-dimensional crystals database, as copied in the data set Massive Atomic Diversity"}, "ground_state": {"method": "r²SCAN", "program": "dft", "energy_above_hull_meV_per_atom": 0, "magnetic_order": "ferromagnetic"}, "notes_on_the_results": {"notes": ["By Löwdin's projections in the DFT code, Au's d orbitals hold 9.50 electrons, and dxy + dx²−y² − (dxz + dyz)/2 − dz² is +0.02, with z along the axis of Vzz. These counts move charge from anions to cations, so they compare only between sites with like neighbours, and to about 0.03 electron. A positive imbalance makes Vzz more positive, but uneven p orbitals, which aren't counted, often outweigh it.", "The gradient at Au is less sure than the known error says. Those of linear gold(I) were 11 to 38% too small, and those of square-planar gold(III) up to 1.9 mm/s off, most of all where the measured one is near zero.", "At Y1, Y2, Y3, Y4, Te1 and Te2, a coarser mesh of k-points may change the gradient by up to a quarter, or by 0.04 × 10²¹ V/m² where it is small.", "The remaining notes are on the crystal's structure and ground state.", "Learned potentials relaxed some other structures of this formula and put them higher, and DFT didn't calculate them, so one may still be lower.", "DFT often gives a metal weak moments that the real one lacks, so this one's may not be real."]}, "run_times": {"this_property": ["r²SCAN single point with electric field gradients (11 atoms, 640 k-points, spin-polarised): 5.6 min on 16 vCPUs (Intel Xeon).", "r²SCAN single point with electric field gradients on a coarser k-mesh as a check (11 atoms, 288 k-points, spin-polarised): 4.4 min on 4 vCPUs (Intel Xeon).", "r²SCAN single point (11 atoms, 288 k-points, spin-polarised): 64 s on 16 vCPUs (AMD EPYC).", "Together these used 2.1 vCPU-hours."]}}